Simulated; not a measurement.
{"formula": "ScAuSi", "space_group": "P-6m2", "property": "electron–phonon coupling and superconductivity", "method": {"name": "An attempt at harmonic phonons and their coupling to the electrons by linear response in PBEsol, with spin–orbit coupling, and then at the isotropic Eliashberg equations, with an assumed μ* of 0.13, the conventional value (arXiv:cond-mat/9604124), which we take at the phonons' root mean square energy", "program": "dft"}, "notes": ["The second relaxation has no spin–orbit coupling.", "It's in PBEsol since the DFT code's linear response in r²SCAN doesn't take spin–orbit coupling."], "caution": "Some of these results are doubtful; see the notes after them.", "values": {"electron_phonon_coupling_lambda": null, "superconducting_temperature_K": null}, "structure": {"cell": {"a": 4.222, "c": 6.87}, "sites": [["Sc", "1a", 0, 0, 0], ["Sc", "1b", 0, 0, 0.5], ["Au", "2h", "1/3", "2/3", 0.2146], ["Si", "2i", "2/3", "1/3", 0.296]], "relaxed_in": "r²SCAN", "starting_structure": "a measured one from the Crystallography Open Database"}, "ground_state": {"method": "r²SCAN", "program": "dft", "energy_above_hull_meV_per_atom": 0, "magnetic_order": "none"}, "notes_on_the_results": {"notes": ["No value is given. Its Fermi surface has features that are too fine for the mesh. There were 2 runs, in which the phonons' mesh, the k-points and the Fermi surface's mesh stood for supercells of the following widths. At 13, 38 and 101 Å, the Fermi surface wasn't well resolved, and λ was 0.70. At 13, 38 and 152 Å, the Fermi surface wasn't well resolved, and λ was 0.73. No larger mesh was tried, by our limits on a calculation's memory and time.", "The run for the linear response has 2.7 times as many states at the Fermi level as the ground state's, so its coupling could be that of another state. Relaxed again, its volume is 2.4% smaller. The run's numbers follow all the same. They may be far off.", "The DFT code relaxed the crystal again in PBEsol, where its volume is 2.4% smaller. Linear response gave its harmonic phonons and their coupling to the electrons, with spin–orbit coupling, on a mesh that stands for a supercell 13 Å wide. The electrons' smearing of 0.4 eV, with which the phonons were calculated, can hide a weak charge-density wave. For the sums over the Fermi surface, the phonons and their coupling were interpolated onto a much denser mesh.", "Coupling: λ = 0.73, with 0.32 states per eV per atom at PBEsol's Fermi level. The phonons that couple have a logarithmic mean of 12.9 meV and a root mean square of 16.9 meV, so λ⟨ω²⟩ = 208 meV². That product goes inversely as the mass of the atoms that move, so it weighs light atoms most, and compares the strength of scattering only between crystals of like masses. The highest phonon is 47.3 meV.", "Phonons under 10.9 meV give half of λ. By wavevector, the 10% of the zone that couples most strongly gives half. The three lowest of the 18 branches give 49%. By the atoms that move, Sc gives 0.18, Au gives 0.40 and Si gives 0.14.", "Transition: the isotropic Eliashberg equations give 4.1 K with an assumed repulsion of μ* = 0.13 at the phonons' root mean square energy, 5.5 K with 0.10 and 3.0 K with 0.16. McMillan's formula gives 4.5 K, and Allen and Dynes's 4.7 K.", "The anisotropic equations, which let the gap vary over the Fermi surface as it can in a clean crystal, and follow the density of states away from the Fermi level, give 5.4 K. At a quarter of that temperature, the middle 90% of the states at the Fermi level have gaps of 0.43 to 1.21 meV, a spread of 104% of their mean. They fall into two groups, with about 85% of the states near 0.68 and the rest near 1.17 meV.", "The coupling makes the electrons 1 + λ = 1.73 times as heavy, and with that their heat capacity over the temperature is γ = 3.88 mJ/(mol K²) per formula unit. The bands alone give a plasma energy of E = 1.6 eV and a Fermi speed of v = 0.24 × 10⁶ m/s, in the mean over directions. Without defects, the London penetration depth is then ħc√(1 + λ)/E = 158 nm. Mitrović's fit gives a superconducting gap of Δ = 0.646 meV for the isotropic transition, and so a coherence length of ħv/(πΔ(1 + λ)) = 44.5 nm.", "With an eighth of the points on the mesh for the Fermi surface, λ comes out 13% lower, and the transition 1.5 K lower. The density of states on the mesh for the Fermi surface is 53% above the converged one, so λ is probably about as much too high. The figure that is given for the states at the Fermi level is the converged one, and not the mesh's. These numbers are from the run at 13, 38 and 152 Å. At q = (0.5, 0, 0) and q = (0.5, 0, 0.5) in the reciprocal axes of the cell that is given, where a distortion would double the primitive cell, the phonons are merely interpolated, so an instability there could be missed.", "The remaining notes are on the crystal's structure and ground state.", "Spin–orbit coupling takes the ground state's density of states at the Fermi level from 0.12 to 0.15 per eV per atom."], "on_the_method": {"known_error": "In our tests on 11 heavy superconductors it gave 0.4 to 3.4 times the measured transition temperatures, and typically 0.8 times. Those runs had passed the checks that this one failed."}}, "run_times": {"this_property": ["PBEsol single point, 2 runs (6 atoms): 7 s (144 k-points) and 13 s (1,152 k-points) on 4 vCPUs (AMD EPYC).", "PBEsol relaxation (6 atoms, 486 k-points, 6 steps): 17 s on 4 vCPUs (AMD EPYC).", "PBEsol+SOC DFPT electron–phonon coupling with its ground state, Boltzmann resistivity and Eliashberg equations, 2 runs (6 atoms, 486 k-points, 18-point q-mesh): 71 min (9,216-point fine k- and q-mesh) and 90 min (31,104-point fine k- and q-mesh) on 60 vCPUs (Intel Xeon).", "Together these used 161 vCPU-hours."]}}